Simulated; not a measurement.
{"formula": "YF3", "space_group": "Pnma", "property": "vacancy", "of": {"defect": "F vacancy", "site": ["F", "8d", 0.1653, 0.5632, 0.8796], "charge": 0}, "method": {"name": "r²SCAN supercell, relaxed in a fixed cell", "program": "dft", "known_error": "In 25 pure metals the vacancy's energy was 0.3 eV from the measured one on average and up to 1.1 eV off, and five vacancies other than O's in compounds with a gap were 0.2 to 1.1 eV too low; no alloy or metallic compound was checked, and of magnetic compounds only two oxides, whose O vacancies were 0.3 and 0.9 eV too high."}, "notes": ["It is in a supercell of 96 atoms that repeats every 10.3 Å.", "In the compound the chemical potential of F is at most its element's, and wherever it is lower, the vacancy costs less by as much.", "Only the neutral defect was calculated, though in a crystal with a gap a charged one may cost less.", "An element's sites are numbered in the order in which the structure lists them.", "The remaining notes are on the crystal's structure and ground state.", "The gap of a halide in r²SCAN is typically 25 to 35% too narrow, by our tests."], "structure": {"cell": {"a": 6.376, "b": 6.863, "c": 4.377}, "sites": [["Y", "4c", 0.1311, 0.25, 0.062], ["F", "4c", 0.4774, 0.25, 0.9118], ["F", "8d", 0.1653, 0.5632, 0.8796]], "relaxed_in": "r²SCAN", "starting_structure": "a measured one from the Crystallography Open Database"}, "values": {"formation_energy_with_its_atom_put_in_its_element_eV": 6.82, "the_same_with_no_atom_moved_eV": 6.86, "element_as": "F₂ molecules", "change_of_net_moment_muB": 1.0}, "ground_state": {"method": "r²SCAN", "program": "dft", "energy_above_hull_meV_per_atom": 0, "magnetic_order": "none"}, "notes_on_the_results": {"notes": ["Of the sites that DFT relaxed, the cheapest is F2.", "Relaxing moves the nearest atoms: 3 Y by 0.01 Å inwards on average; 5 F by 0.05 Å inwards on average.", "The crystal's gap in r²SCAN is 8.67 eV, and the vacancy leaves 1.0 electrons in it, about 5.7 eV above the valence band, and 1.0 empty states in it, about 7.4 eV above the valence band.", "A learned potential (PET-OMat) gave DFT its first guesses, and found no other low minimum by pushing the atoms around this vacancy. Also relaxed: F1, 0.09 eV higher (its largest move is F's 0.05 Å and its highest filled level lies about 5.8 eV above the valence band)."]}, "run_times": {"this_property": ["The learned potential PET-OMat, relaxations of a supercell with a vacancy (95 atoms, 2 defect positions): 57 s on 16 vCPUs (AMD EPYC).", "r²SCAN relaxation in a fixed cell, 7 runs (9 k-points): from 1.7 min (96 atoms, 4 steps) to 13 min (95 atoms, spin-polarised, 4 steps) on 16 vCPUs (AMD EPYC), summing to 49 min.", "r²SCAN single point, 10 runs (95 atoms, spin-polarised): from 68 s (9 k-points) to 5.8 min (18 k-points) on 16 vCPUs, summing to 30 min.", "r²SCAN single point, 2 runs (16 atoms): 22 s (54 k-points) and 38 s (108 k-points) on 4 vCPUs (Intel Xeon).", "Together these used 21 vCPU-hours.", "Its runs, timed or not, include those on the perfect crystal, but not any shared ones behind its element's energy."]}}